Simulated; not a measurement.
{"formula": "FeF2", "space_group": "P4_2/mnm", "property": "relaxed structure and ground state", "method": {"name": "r²SCAN+D3", "program": "dft", "in_general": "The crystal is relaxed with density functional theory in a plane-wave PAW code, using r²SCAN+D3, with spin. That is r²SCAN, a meta-GGA functional, with the D3(BJ) correction for dispersion forces. DFT starts from a learned potential's guess (PET-MAD or PET-OMat) where that lies near the starting structure, and from the starting structure too where the guess goes far. A few collinear magnetic orders are tried wherever a moment survives, and the relaxation keeps the starting symmetry unless such an order lowers it. All this is at 0 K, for perfectly ordered crystals, without zero-point energy, spin–orbit coupling or a Hubbard U. D3 adds an attraction between pairs of atoms, whose strength goes by their elements and their numbers of neighbours. It is used with Becke–Johnson damping and without its three-body term. D4 has one, but its pair terms differ too, since they depend on charges and have other fitted numbers. In the binding between layers, chains or molecules, that difference outweighed the triples in about half of 38 crystals that we compared. For some elements the pairs' strength can change abruptly with the number of neighbours, which put steps of up to 75 meV per atom in the energies of their measured crystals as we scaled the cells. Such steps turned up with Cr, Mn, Fe, Co, Ni, Ge, Mo, Tc, Ru, Pd, In, Sn, W, Re, Tl and Pb, though seldom with some of them."}, "notes": ["The dispersion term of r²SCAN+D3 can change abruptly with an atom's number of neighbours. As we scaled measured crystals' cells, this put steps of up to 43 meV per atom in the energies of some with Fe. We didn't check this crystal or its elements' references for such a step. One could make its cell and energy wrong."], "caution": "Some of these results are doubtful; see the notes after them.", "values": {"volume_Å3_per_atom": 11.9, "density_g_per_cm3": 4.36, "formation_energy_eV_per_atom": -2.386, "band_gap_eV": 1.28, "least_direct_gap_eV": 1.28, "magnetic_order": "antiferromagnetic", "net_spin_moment_μB_per_formula_unit": 0.0, "largest_atomic_spin_moment_μB": 3.39}, "structure": {"cell": {"a": 4.637, "c": 3.322}, "sites": [["Fe", "2a", 0, 0, 0], ["F", "4f", 0.3007, 0.3007, 0]], "relaxed_in": "r²SCAN+D3", "starting_structure": "a measured one from the Crystallography Open Database", "before_relaxation": {"space_group": "P4_2/mnm", "cell": {"a": 4.695, "c": 3.31}, "sites": [["Fe", "2a", 0, 0, 0], ["F", "4f", 0.301, 0.301, 0]]}}, "measured": ["Measured at an unlisted temperature: a = 4.695 Å and c = 3.310 Å (Baur and Khan, Acta Crystallographica B, 1971; COD 9007536). The relaxed volume is 2.1% smaller. In the measured cell, the relaxed fractional coordinates put every atom within 0.01 Å of its measured place."], "notes_on_the_results": {"notes": ["Relaxed FeF₂: space group P4_2/mnm, 6 atoms in the primitive cell, 11.90 Å³ per atom, 4.36 g/cm³", "Neighbours: Fe has 6 F (2 at 1.97 and 4 at 2.11 Å) [FeF₆ octahedron, angles 76 to 104°]. F has 3 Fe (1 at 1.97 and 2 at 2.11 Å). The shortest Fe–Fe distance is 3.32 Å.", "Formation energy: −2.386 eV per atom, from ferromagnetic bcc Fe (space group Im-3m) and F₂ molecules.", "D3's coefficients for Fe aren't steady in this crystal. As its lengths go from 85% to 102%, their change moves D3's energy by 39 meV per atom, by the program s-dftd3. In our tests of HSE06+D3, crystals in which it moved by over 8 meV per atom typically came out 2% larger in volume than in r²SCAN+rVV10, and others 3% smaller. So this cell and its energy may be false.", "Magnetism: antiferromagnetic, with no net moment. Spins are parallel out to 3.32 Å, and opposed in all of the Fe–Fe pairs at 3.68 Å and in none at 4.64 Å. The spins form alternating (100) layers, 2.3 Å apart. The moments within atomic spheres, whose radii are about 0.4 of each atom's shortest bond and so grow with it, are Fe ±3.39 μB.", "This is the lowest state found from nine collinear starts. On the structure relaxed from parallel spins, rougher runs with fewer k-points give the states these energies in meV per Fe, by the share of Fe–Fe pairs that are opposed: this order (none at 3.34 Å, all at 3.68 Å and none at 4.64 Å), −35; none at 3.34 Å, half at 3.68 Å and all at 4.64 Å, −18.3; none at 3.34 Å, half at 3.68 Å and half at 4.64 Å, −17.9; half at 3.34 Å, half at 3.68 Å and half at 4.64 Å, −16.7; all at 3.34 Å, half at 3.68 Å and none at 4.64 Å, −15.4; parallel, 0. With each relaxed and with the full k-points, this state lies 35 meV per Fe below parallel spins. The list leaves out further states, from −15.3 up.", "Band gap (r²SCAN+D3): 1.28 eV, direct, at A. The valence bands are as high at a point near k = (0.5, 0.5, 0.38), to within 0.01 eV. Here k is in the reciprocal axes of the conventional cell."], "on_the_method": {"caveats": ["D3's coefficients for Fe aren't steady in this crystal. As its lengths go from 85% to 102%, their change moves D3's energy by 39 meV per atom, by the program s-dftd3. In our tests of HSE06+D3, crystals in which it moved by over 8 meV per atom typically came out 2% larger in volume than in r²SCAN+rVV10, and others 3% smaller. So this cell and its energy may be false.", "D3's coefficients change steeply with this crystal's size, which may have given it a false cell, energy, modulus or magnetic order."]}}, "run_times": {"this_calculation": ["r²SCAN+D3 single point, 16 runs: from 1 s (6 atoms, 72 k-points, light settings) to 31 s (24 atoms, 32 k-points, spin-polarised, light settings) on 4 vCPUs, summing to 2.3 min.", "r²SCAN+D3 relaxation (6 atoms, 175 k-points, spin-polarised, 6 steps): 17 s on 4 vCPUs (AMD EPYC).", "r²SCAN+D3 relaxation (6 atoms, 504 k-points, spin-polarised, 6 steps): 38 s on 16 vCPUs (AMD EPYC).", "r²SCAN+D3 single point with band energies, 2 runs (6 atoms, 504 k-points, spin-polarised): 22 s (bands at 143 k-points) and 27 s (bands at 52 k-points) on 4 vCPUs.", "s-dftd3, D3 dispersion energies at several volumes (6 atoms): 1 s on 4 vCPUs (AMD EPYC).", "Together these used 24 vCPU-minutes."]}}